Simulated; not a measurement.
{"formula": "SnGe7", "space_group": "P-43m", "property": "core-level shift in X-ray photoemission", "of": {"line": "Ge 3d", "reference": "germanium, in space group 227"}, "method": {"name": "r²SCAN without spin–orbit coupling, with a core electron taken out of one atom in a supercell of 32 atoms, and the valence electrons relaxed (ΔSCF). Our own script subtracts the reference crystal's result", "program": "VASP 6.6.1, with our DFT code and pydefect 0.10.1 for a charged supercell's images", "known_error": "In our tests on 43 lines of metals it missed the measured shifts by 0.3 eV on average, and Pd's and Pt's in intermetallics were about 0.6 too high."}, "notes": ["The reference is counted from its valence band's top, so the shift is higher than it would be from its Fermi level, by up to its gap. The reference's hole is corrected for its periodic images, and that is subtracted with it.", "The sites of Ge are numbered as the structure lists them, and a value without a site is the mean over its atoms.", "A positive shift is a higher binding energy than the reference's. The initial-state part is from the level's depth in the ground state, and the screening part is positive where the hole is screened less well than in the reference. Satellites, vibrations and surfaces are left out.", "The level's depth is from the crystal's own cell, and the screening part from two runs of the supercell with the same settings, with the hole and without. There the hole's atom is a species of its own, and the others may have softer PAW files.", "The reference was calculated at its measured structure.", "The remaining notes are on the crystal's structure and ground state.", "r²SCAN puts grey tin, the reference for Sn, about 0.1 eV per atom too far below white tin, the metal (against the real difference in Mehl et al., arXiv:2010.07168). So a metal's formation energy can be about 0.1 eV too high for each Sn atom, as our fit to measured intermetallics also finds, with a wide scatter. That changes its energy above the hull only where elemental Sn is a competing phase."], "caution": "Some of these results are doubtful; see the notes after them.", "structure": {"cell": {"a": 5.795}, "sites": [["Sn", "1a", 0, 0, 0], ["Ge", "3c", 0, 0.5, 0.5], ["Ge", "4e", 0.2584, 0.2584, 0.2584]], "relaxed_in": "r²SCAN", "starting_structure": "an ordered model of a disordered alloy, made by putting other elements into a structure from the Materials Project or the Crystallography Open Database and relaxing it with the learned potential PET-OMat"}, "values": {"binding_energy_from_the_fermi_level_eV": 29.34, "binding_energy_shift_eV": -0.02, "initial_state_part_eV": 0.16, "screening_part_eV": -0.18, "binding_energy_from_the_fermi_level_by_site_eV": {"Ge1": 29.42, "Ge2": 29.29}, "binding_energy_shift_by_site_eV": {"Ge1": 0.06, "Ge2": -0.07}, "initial_state_part_by_site_eV": {"Ge1": 0.23, "Ge2": 0.1}, "screening_part_by_site_eV": {"Ge1": -0.17, "Ge2": -0.18}, "counted_from": "the Fermi level", "reference_counted_from": "the valence band's top"}, "ground_state": {"method": "r²SCAN", "program": "our DFT code", "energy_above_hull_meV_per_atom": 35, "magnetic_order": "none"}, "notes_on_the_results": {"notes": ["The crystal has too few states at the Fermi level to take the hole's electron, so the supercell is left charged, with no correction for that. The energies may be too low by 0.1 to 0.3 eV.", "The remaining notes are on the crystal's structure and ground state.", "The ground state's bands, in r²SCAN, touch or overlap only slightly, and that functional can close a real gap."]}, "run_times": {"this_property": ["Our DFT code, r²SCAN DFPT permittivity and Born charges with their ground state (2 atoms, 9×9×9 k-mesh, 9×9×9 k-mesh for the density and further k-points of its own for the field's response): 6 s on 4 vCPUs (AMD EPYC).", "pydefect, image-charge correction: 3 s on 4 vCPUs (AMD EPYC).", "Its runs, timed or not, include those on its reference."]}}